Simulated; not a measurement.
{"formula": "Li4Nd3Ge4", "space_group": "Immm", "property": "electric field gradients and quadrupole couplings", "method": {"name": "r²SCAN", "program": "our DFT code", "known_error": "In our tests on 74 crystals, 83 quadrupole couplings of various elements lay typically 10% from the measured ones, and within 25% four times in five, though small ones can be far off."}, "notes": ["The gradients are for atoms at rest. Vzz is the tensor's principal value of largest size. A coupling is the size of eQVzz/h, for the isotope's tabulated quadrupole moment Q (Stone, IAEA, INDC(NDS)-0833, 2021). A site's number counts its element's sites in the structure's order.", "In our tests on five metals of lanthanides with 4f in the core, each relaxed in both codes, our DFT code's and VASP's gradients at atoms other than the lanthanide and Pt differed by up to a quarter, and small ones and their asymmetries by more.", "Any hyperfine field from the 4f moments of Nd is left out.", "The remaining notes are on the crystal's structure and ground state.", "Nd is calculated as trivalent, with its 4f electrons held in the core, so their moment and levels are left out. Its PAW file is pslibrary's, regenerated with an added f projector that was set by agreement with VASP."], "caution": "Some of these results are doubtful; see the notes after them.", "values": {"sites": {"Li": {"Vzz_1e21_V_per_m2": 0.05, "asymmetry": 0.43, "Vzz_axis": "at 20° to its shortest bond (to Li)", "isotope": "7Li", "quadrupole_coupling_size_MHz": 0.052, "highest_NQR_line_MHz": 0.027}, "Nd1": {"Vzz_1e21_V_per_m2": null}, "Nd2": {"Vzz_1e21_V_per_m2": null}, "Ge1": {"Vzz_1e21_V_per_m2": 7.89, "asymmetry": 0.21, "isotope": "73Ge", "quadrupole_coupling_size_MHz": 37.4, "highest_NQR_line_MHz": 6.21}, "Ge2": {"Vzz_1e21_V_per_m2": 8.45, "asymmetry": 0.03, "isotope": "73Ge", "quadrupole_coupling_size_MHz": 40.0, "highest_NQR_line_MHz": 6.67}}}, "structure": {"cell": {"a": 4.426, "b": 6.837, "c": 14.737}, "sites": [["Li", "8l", 0, 0.3097, 0.3285], ["Nd", "2a", 0, 0, 0], ["Nd", "4j", 0.5, 0, 0.3684], ["Ge", "4h", 0, 0.1839, 0.5], ["Ge", "4i", 0, 0, 0.2132]], "relaxed_in": "r²SCAN", "starting_structure": "a measured one from the Crystallography Open Database"}, "ground_state": {"method": "r²SCAN", "program": "our DFT code", "energy_above_hull_meV_per_atom": 0, "magnetic_order_without_4f_moments": "none"}, "notes_on_the_results": {"notes": ["In 10²¹ V/m², Vzz comes out as +8.9 (asymmetry 0.12) at Nd1 and +9.08 (asymmetry 0.13) at Nd2. That isn't given as a value, since the 4f electrons are frozen as a round shell, which leaves out their own gradient.", "At Ge1 and Ge2, a coarser mesh of k-points may change the gradient by up to a quarter, or by 0.04 × 10²¹ V/m² where it is small."]}, "run_times": {"this_property": ["Our DFT code, r²SCAN single point with electric field gradients (11 atoms, 960 k-points): 14 s on 16 vCPUs (AMD EPYC).", "Our DFT code, r²SCAN single point with electric field gradients (11 atoms, 432 k-points): 20 s on 4 vCPUs (AMD EPYC).", "Together these used 5.1 vCPU-minutes."]}}